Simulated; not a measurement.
{"material": "amorphous Ge₃₇Ti₂₈Al₂₄Si₁₁ oxide", "family": "optical oxide films and glasses", "design": {"base": "Ge", "second": "Ti", "second_percent": 28, "third": "Si", "third_percent": 11, "fourth": "Al", "fourth_percent": 24}, "nominal_atomic_percent": {"Al": 8.33, "Ge": 12.85, "O": 65.28, "Si": 3.82, "Ti": 9.72}, "method": "One cell of this glass, which learned potentials quenched from the melt and DFT then relaxed. One cell's values scatter about the glass's. Springs kept the hot anions from pairing. So fast a quench leaves more disorder than a real glass has, and the composition may really crystallise or unmix. VASP then calculated the cells in r²SCAN+rVV10 at one k-point, without spin. A cell counts as relaxed if no force is over 0.15 eV/Å. A learned potential proposes how the ions follow a strain or a field, and directions in which it slides are pinned. That can leave one cell's modulus a fifth too high. The moduli are Voigt's averages, an upper bound. Neighbours are counted within 1.32 times the cation's usual distance to its three nearest anions, and their means are over the cations. The mean bond length averages each kind of bond's median. The formation energy is from the elements' crystals and molecules, whose runs had their own cutoff and k-meshes, with no correction. The electrons' responses are plain r²SCAN's. The spectrum is of independent electrons on a finer mesh, with the empty bands raised by HSE06's shift. Tauc's line is fitted where α is 30,000 to 200,000 per cm, and no gap is given where it ends well below the cells' lowest transitions. The index is at 633 nm, from ε∞ in a finite field, with that spectrum's dispersion.", "check_against_measurements": {"summary": "Against measurements on dense films and bulk glasses of oxides and oxynitrides, this method's mean error, and its root-mean-square error in a change, were: density 1% low and 5% (45 cases); Young's modulus 18% low and 21% (29 cases); index 1% high and 3% (34 cases); dielectric constant κ 3% low and 37% (76 cases); Tauc gap 13% low and 23% (31 cases, and 1 with no value). Over amorphous materials of all sorts, they were 1% high and 2% for 50 bond lengths, and 1% high and 13% for 53 coordination numbers. No formation energy or thermal conductivity was compared.", "properties": {"density": {"bar": "met", "least_change_taken_as_resolved": "12%"}, "Young's modulus": {"bar": "missed, with an error in a change of 21% (23% among films), against a bar of 11% and 64% for predicting no change", "least_change_taken_as_resolved": "26%"}, "refractive index": {"bar": "missed, with an error in a change of 4.1% among films, against a bar of 3.5% and 19% for predicting no change", "least_change_taken_as_resolved": "7%"}, "dielectric constant κ": {"bar": "missed, with an error in a change of 37% (45% among films), against a bar of 15% and 90% for predicting no change", "least_change_taken_as_resolved": "57%"}, "Tauc gap": {"bar": "missed, with an error in a change of 23%, against a bar of 9% and 39% for predicting no change", "least_change_taken_as_resolved": "26%"}, "mean bond length": {"bar": "missed, with an error in a change of 2.7% among films, against a bar of 2% and 22% for predicting no change", "least_change_taken_as_resolved": "4%"}, "mean coordination number": {"bar": "missed, with an error in a change of 13% (15% among films), against a bar of 10% and 69% for predicting no change", "least_change_taken_as_resolved": "17%"}}}, "atoms_in_the_cell": {"Al": 8, "Ge": 13, "O": 66, "Si": 4, "Ti": 10}, "density_g_per_cm3": 3.521, "youngs_modulus_gpa": 72.551, "mean_coordination": 4.429, "mean_bond_length_angstrom": 1.804, "formation_energy_ev_per_atom": -2.606, "bulk_modulus_gpa": 46.892, "shear_modulus_gpa": 29.204, "failures": [], "structure_from_the_learned_potential": {"cubic_cell_side_angstrom": 10.996, "positions_angstrom": {"Al": [[8.952, 9.244, 3.382], [1.083, 0.46, 6.974], [6.949, 7.014, 3.412], [0.134, 10.157, 4.927], [6.031, 9.893, 4.132], [3.342, 7.432, 8.311], [4.285, 5.767, 2.84], [0.948, 8.064, 6.963]], "Ge": [[9.826, 1.434, 2.765], [10.426, 3.676, 0.706], [5.756, 9.569, 7.17], [4.372, 4.502, 7.446], [6.328, 10.141, 1.135], [9.048, 5.102, 8.088], [3.826, 2.396, 0.359], [2.77, 0.527, 9.302], [1.738, 8.626, 2.648], [8.071, 0.463, 10.113], [3.585, 8.989, 10.886], [10.871, 5.403, 5.848], [8.267, 8.475, 10.555]], "O": [[3.418, 5.958, 1.355], [1.039, 9.754, 6.422], [9.669, 5.191, 1.196], [10.506, 5.194, 4.093], [7.389, 8.959, 6.927], [6.507, 3.22, 5.716], [7.63, 4.13, 7.807], [3.506, 5.594, 8.516], [2.684, 1.863, 1.56], [7.37, 6.445, 1.833], [9.813, 0.628, 10.207], [2.356, 3.307, 3.778], [2.786, 7.53, 6.527], [7.514, 1.764, 9.126], [3.555, 7.391, 10.163], [9.264, 5.575, 9.761], [10.769, 5.598, 7.838], [0.592, 9.718, 3.325], [7.138, 0.597, 0.579], [9.135, 10.875, 2.787], [1.413, 4.625, 5.947], [3.301, 3.851, 10.587], [9.786, 3.98, 6.34], [7.156, 2.649, 2.917], [5.397, 10.213, 2.561], [1.465, 7.61, 8.587], [5.37, 4.479, 2.709], [1.099, 7.044, 2.358], [9.517, 7.648, 2.926], [7.88, 9.825, 9.496], [9.55, 9.41, 5.109], [1.342, 1.238, 10.057], [10.584, 3.191, 10.018], [5.183, 3.156, 8.191], [2.622, 9.266, 1.309], [6.617, 0.428, 4.692], [10.87, 1.501, 7.892], [7.452, 5.815, 4.577], [0.911, 3.832, 1.634], [5.176, 7.12, 3.575], [2.717, 9.821, 9.61], [7.319, 8.71, 3.851], [4.732, 8.555, 8.097], [2.623, 0.797, 7.612], [0.56, 1.525, 2.919], [8.265, 1.6, 6.539], [2.871, 8.504, 3.992], [6.997, 4.136, 0.567], [8.405, 6.343, 6.898], [4.119, 1.175, 10.145], [5.381, 5.726, 6.57], [3.257, 5.707, 4.324], [7.262, 7.088, 10.244], [9.274, 2.18, 4.296], [5.818, 0.322, 7.464], [5.067, 9.184, 5.476], [1.077, 5.901, 10.548], [10.123, 8.363, 7.85], [9.434, 2.393, 1.369], [5.238, 9.494, 10.922], [5.287, 2.324, 1.22], [7.778, 9.084, 1.174], [9.966, 7.98, 10.591], [10.966, 7.181, 5.75], [3.678, 3.676, 6.057], [0.213, 0.876, 5.489]], "Si": [[6.236, 3.45, 1.854], [2.659, 4.329, 4.994], [10.87, 1.646, 9.548], [1.642, 2.637, 2.492]], "Ti": [[3.896, 7.616, 5.055], [10.944, 6.826, 9.481], [8.979, 8.181, 6.55], [9.861, 2.148, 6.133], [7.014, 5.056, 6.101], [7.329, 2.013, 4.595], [2.904, 5.622, 10.699], [10.494, 6.239, 2.649], [7.876, 5.695, 0.341], [6.554, 2.049, 7.644]]}}, "structure_relaxed_by_dft": {"cubic_cell_side_angstrom": 10.98, "positions_angstrom": {"Al": [[8.93, 9.235, 3.377], [1.096, 0.466, 6.947], [6.941, 7.007, 3.405], [0.13, 10.139, 4.918], [6.008, 9.883, 4.136], [3.34, 7.411, 8.302], [4.27, 5.768, 2.838], [0.954, 8.055, 6.959]], "Ge": [[9.794, 1.446, 2.748], [10.416, 3.687, 0.686], [5.751, 9.552, 7.176], [4.363, 4.49, 7.441], [6.318, 10.143, 1.143], [9.043, 5.072, 8.067], [3.834, 2.38, 0.357], [2.793, 0.539, 9.262], [1.718, 8.611, 2.63], [8.083, 0.472, 10.111], [3.583, 8.986, 10.856], [10.865, 5.399, 5.851], [8.247, 8.463, 10.541]], "O": [[3.381, 5.987, 1.373], [1.039, 9.743, 6.413], [9.641, 5.188, 1.195], [10.49, 5.178, 4.097], [7.378, 8.933, 6.917], [6.488, 3.21, 5.725], [7.601, 4.121, 7.797], [3.49, 5.581, 8.504], [2.69, 1.84, 1.556], [7.345, 6.436, 1.823], [9.831, 0.618, 10.2], [2.356, 3.293, 3.766], [2.785, 7.523, 6.521], [7.537, 1.78, 9.123], [3.548, 7.377, 10.152], [9.25, 5.57, 9.736], [10.768, 5.587, 7.827], [0.564, 9.697, 3.309], [7.15, 0.613, 0.594], [9.091, 10.872, 2.797], [1.415, 4.596, 5.943], [3.323, 3.853, 10.587], [9.767, 3.964, 6.347], [7.163, 2.675, 2.917], [5.375, 10.206, 2.566], [1.466, 7.591, 8.581], [5.339, 4.472, 2.671], [1.079, 7.023, 2.353], [9.48, 7.629, 2.947], [7.876, 9.82, 9.475], [9.531, 9.399, 5.106], [1.376, 1.274, 10.026], [10.565, 3.194, 9.98], [5.173, 3.145, 8.196], [2.609, 9.253, 1.295], [6.602, 0.43, 4.697], [10.862, 1.488, 7.871], [7.438, 5.797, 4.561], [0.919, 3.827, 1.62], [5.168, 7.113, 3.579], [2.698, 9.815, 9.585], [7.298, 8.7, 3.854], [4.728, 8.539, 8.107], [2.645, 0.812, 7.568], [0.547, 1.518, 2.901], [8.248, 1.584, 6.539], [2.854, 8.487, 3.98], [6.986, 4.119, 0.545], [8.406, 6.322, 6.877], [4.148, 1.172, 10.114], [5.375, 5.717, 6.56], [3.252, 5.697, 4.324], [7.236, 7.078, 10.209], [9.255, 2.187, 4.296], [5.822, 0.325, 7.47], [5.053, 9.17, 5.481], [1.057, 5.872, 10.544], [10.108, 8.335, 7.844], [9.409, 2.408, 1.351], [5.239, 9.489, 10.903], [5.292, 2.287, 1.231], [7.768, 9.071, 1.182], [9.947, 7.955, 10.593], [10.966, 7.178, 5.739], [3.688, 3.658, 6.043], [0.208, 0.875, 5.47]], "Si": [[6.227, 3.439, 1.84], [2.661, 4.31, 4.984], [10.874, 1.647, 9.528], [1.643, 2.621, 2.479]], "Ti": [[3.885, 7.607, 5.046], [10.924, 6.813, 9.468], [8.97, 8.164, 6.536], [9.842, 2.136, 6.13], [7.001, 5.047, 6.089], [7.309, 2.018, 4.591], [2.883, 5.619, 10.702], [10.46, 6.224, 2.651], [7.853, 5.687, 0.33], [6.555, 2.051, 7.648]]}}, "run_times": ["melt and quench on the learned potential PET-MAD-S 1.6 (with VASP's single points, to correct its pressure), 6 runs (98 to 103 atoms): 4,413 to 7,208 s each on 4 vCPUs (AMD EPYC, Intel Xeon).", "r²SCAN+rVV10 relaxation in VASP, 6 runs (98 to 103 atoms): 568 to 3,091 s each on 16 vCPUs (AMD EPYC, Intel Xeon).", "r²SCAN response to a field in VASP, 4 runs (98 to 103 atoms): 1,220 to 2,382 s each on 16 vCPUs (AMD EPYC, Intel Xeon).", "r²SCAN+rVV10 force constants in VASP, 4 runs (98 to 103 atoms): 958 to 1,509 s each on 16 vCPUs (AMD EPYC, Intel Xeon).", "r²SCAN+rVV10 elastic constants in VASP, 6 runs (98 to 103 atoms): 1,723 to 3,247 s each on 16 vCPUs (AMD EPYC, Intel Xeon).", "HSE06 levels in VASP, 4 runs (98 to 103 atoms): 237 to 307 s each on 16 vCPUs (AMD EPYC).", "r²SCAN optical spectrum in VASP, 4 runs (98 to 103 atoms): 677 to 1,029 s each on 16 vCPUs (AMD EPYC, Intel Xeon).", "r²SCAN response to a field in VASP (again, by damped steps, as the Born charges had missed their sum rule) (103 atoms): 2,411 s on 16 vCPUs (AMD EPYC)."]}